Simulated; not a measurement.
{"formula": "CsMgTiBr6", "space_group": "C2", "property": "electric field gradients and quadrupole couplings", "method": {"name": "r²SCAN+U+rVV10 (U = 1.4 eV on Ti)", "program": "dft", "known_error": "In our tests on 74 crystals, none a known magnet or with a U, 83 quadrupole couplings lay typically 10% from the measured ones, but small ones can be far off, and in four salts with nearly degenerate d orbitals Fe's Mössbauer splittings were mostly 1.6 to 3 times too large."}, "notes": ["The gradients are for atoms at rest. Vzz is the tensor's principal value of largest size. A coupling is the size of eQVzz/h, for the isotope's tabulated quadrupole moment Q (Stone, IAEA, INDC(NDS)-0833, 2021). A site's number counts its element's sites in the structure's order.", "The gradients are those of the magnetic state, whose order, uneven filling of the orbitals or slight distortion can give a site a gradient or an asymmetry that the structure's symmetry forbids. Where it makes a site's atoms differ, the largest is given. An NQR line leaves out the hyperfine field of that order, which would split it.", "The remaining notes are on the crystal's structure and ground state.", "The crystal's structure is within 0.1 Å of space group P312.", "In our tests on five chlorides and bromides, the gap in r²SCAN with a U was up to 1.5 eV too narrow.", "r²SCAN+U+rVV10 can choose the wrong magnetic order, or give one to a crystal that really has none.", "A U can give moments to a compound with one d electron that really has none, as it does the metal SrVO₃, and VO₂, whose ions really pair.", "With a U, an order of the d orbitals can distort a crystal far more than it really does."], "caution": "Some of these results are doubtful; see the notes after them.", "values": {"sites": {"Cs": {"Vzz_1e21_V_per_m2": -6.55, "asymmetry": 0.03, "isotope": "133Cs", "quadrupole_coupling_size_MHz": 0.543, "highest_NQR_line_MHz": 0.116}, "Mg": {"Vzz_1e21_V_per_m2": 0.091, "asymmetry": 0.94, "isotope": "25Mg", "quadrupole_coupling_size_MHz": 0.436, "highest_NQR_line_MHz": 0.116}, "Ti": {"Vzz_1e21_V_per_m2": 8.74, "asymmetry": 0.3, "isotope": "49Ti", "quadrupole_coupling_size_MHz": 52.2, "highest_NQR_line_MHz": 11.1}, "Br1": {"Vzz_1e21_V_per_m2": -14.7, "asymmetry": 0.89, "Vzz_axis": "at 89° to its shortest bond (to Ti)", "isotope": "79Br", "quadrupole_coupling_size_MHz": 110, "highest_NQR_line_MHz": 61.8}, "Br2": {"Vzz_1e21_V_per_m2": 13.1, "asymmetry": 0.93, "Vzz_axis": "towards a neighbouring Ti", "isotope": "79Br", "quadrupole_coupling_size_MHz": 97.9, "highest_NQR_line_MHz": 55.6}, "Br3": {"Vzz_1e21_V_per_m2": -14.2, "asymmetry": 0.81, "Vzz_axis": "at 90° to its shortest bond (to Ti)", "isotope": "79Br", "quadrupole_coupling_size_MHz": 106, "highest_NQR_line_MHz": 58.5}}}, "structure": {"cell": {"a": 6.791, "b": 11.723, "c": 8.117, "beta": 90.33}, "sites": [["Cs", "2a", 0, 0, 0], ["Mg", "2b", 0, 0.3304, 0.5], ["Ti", "2b", 0, 0.6669, 0.5], ["Br", "4c", 0.1356, 0.5027, 0.6831], ["Br", "4c", 0.1775, 0.8154, 0.6841], ["Br", "4c", 0.1897, 0.1824, 0.6882]], "relaxed_in": "r²SCAN+U+rVV10 (U = 1.4 eV on Ti)", "starting_structure": "a calculated one from the Alexandria database"}, "ground_state": {"method": "r²SCAN+U+rVV10", "program": "dft", "energy_above_hull_meV_per_atom": 51, "magnetic_order": "ferromagnetic", "kind_of_order_is_decided_in_this_method": false}, "notes_on_the_results": {"notes": ["By Löwdin's projections, Br1's p orbital along the axis of Vzz holds 1.93 electrons, and the two across it 1.80 each on average; Br2's p orbital along the axis of Vzz holds 1.75 electrons, and the two across it 1.89 each on average; Br3's p orbital along the axis of Vzz holds 1.93 electrons, and the two across it 1.81 each on average. These counts move charge from anions to cations, so they compare only between sites with like neighbours, and to about 0.03 electron. In our tests an imbalance of under 0.2 electron followed the gradient poorly.", "Where the asymmetry is near 1, Vzz's sign and axis say little.", "The remaining notes are on the crystal's structure and ground state.", "The crystal's relaxation began in space group P312 with 9 atoms in the primitive cell, and didn't keep that symmetry.", "The magnetic order is undecided, since the lowest states are too close to rank with confidence.", "The gap depends on the order: in r²SCAN+U+rVV10 and on the same k-points, another state, with opposed spins and no net moment, has a gap that is 0.12 eV wider.", "The electrons with a U may settle in several states, and this is the lowest that a search found in this cell."]}, "run_times": {"this_property": ["r²SCAN+U+rVV10 single point with electric field gradients (9 atoms, 144 k-points, spin-polarised): 49 s on 16 vCPUs (Intel Xeon).", "r²SCAN+U+rVV10 single point (9 atoms, 144 k-points, spin-polarised): 58 s on 16 vCPUs (Intel Xeon).", "Together these used 29 vCPU-minutes."]}}